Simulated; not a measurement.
{"formula": "K2Zn(H2P2O7)2·2H2O", "space_group": "P-1", "property": "point defect", "of": {"defect": "Nd on Zn's site"}, "method": {"name": "HSE06 supercell at one k-point, with the atoms held where r²SCAN left them after a search in PBEsol, and corrected for its size, with the 4f electrons of Nd held in the core, as many as Nd³⁺ has", "program": "VASP 6.6.1, with our DFT code for the band gap and the permittivities, and pydefect 0.10.1 for the correction", "known_error": "This sort of defect wasn't checked systematically, but donors' levels deeper than 0.1 eV were 0.3 eV from measured ones on average, and anion vacancies' 0.5 eV; any level at which the 4f shell of Nd gains or loses an electron is missing, and so is any charge that needs one."}, "notes": ["Charges from +1 to −3 were calculated, in a supercell of 93 atoms whose images lie 9.6 Å apart. There, at one mean-value k-point, away from Γ, VASP relaxed 20 defect structures with PBEsol, and then, with r²SCAN, the best at each charge that the defect held. A relaxation stops, often at its first step in the second functional, once it is predicted to gain under 4 meV more in the first or 8 meV in the second, and that gain is counted. One that runs out of steps may have up to 50 meV left. The size correction (after Kumagai and Oba) uses a static permittivity of 5.1 to 6.6 by axis.", "The 4f electrons of Nd are held in the core, so any band edge, level or trapping that they would bring is left out.", "This Nd has its usual valence at a charge of +1, so at −1 the last electrons may be trapped on the host's atoms beside it. Only the nearest neighbours are listed, so longer bonds may be left out.", "The remaining notes are on the crystal's structure and ground state.", "The gap in r²SCAN is typically 20 to 30% too narrow, by our tests."], "caution": "Some of these results are doubtful; see the notes after them.", "structure": {"cell": {"a": 6.835, "b": 7.364, "c": 7.549, "alpha": 80.39, "beta": 72.46, "gamma": 82.96}, "sites": [["K", "2i", 0.3898, 0.7611, 0.2008], ["Zn", "1a", 0, 0, 0], ["H", "2i", 0.113, 0.3133, 0.7837], ["H", "2i", 0.1278, 0.1747, 0.642], ["H", "2i", 0.2508, 0.4529, 0.0315], ["H", "2i", 0.4477, 0.2259, 0.4266], ["P", "2i", 0.179, 0.2232, 0.2539], ["P", "2i", 0.2502, 0.6873, 0.7409], ["O", "2i", 0.0487, 0.2084, 0.7657], ["O", "2i", 0.0626, 0.7345, 0.6484], ["O", "2i", 0.2079, 0.1046, 0.1027], ["O", "2i", 0.2432, 0.8242, 0.8697], ["O", "2i", 0.2417, 0.488, 0.8317], ["O", "2i", 0.2661, 0.1433, 0.413], ["O", "2i", 0.2671, 0.4153, 0.1639], ["O", "2i", 0.4343, 0.7099, 0.5591]], "relaxed_in": "r²SCAN", "starting_structure": "a measured one from the Crystallography Open Database"}, "values": {"host_band_gap_eV": 7.13, "stable_charges": [1, -1], "transition_levels": [{"charges": "+1/-1", "above_valence_band_eV": 5.22, "below_conduction_band_eV": 1.91}]}, "ground_state": {"method": "r²SCAN", "program": "our DFT code", "energy_above_hull_meV_per_atom": 0, "magnetic_order": "none"}, "notes_on_the_results": {"notes": ["VASP then ran HSE06 on four of the defect's structures and on the perfect cell, with the atoms held. Those are the states that were stable in r²SCAN or might become so, and the hybrid hasn't tested any other charge. The valence-band top is the perfect cell's highest level, moved by r²SCAN's step from its k-point to the true top, and the gap of 7.1 eV is HSE06's by our DFT code.", "As the Fermi level rises through the gap, the defect's charge goes from +1 to −1. (+1/−1) lies 5.22 eV above the valence-band top and 1.91 eV below the conduction-band bottom. It takes more than one electron at once (negative U), and there the charge 0 lies 0.96 eV higher.", "Counting from the valence-band top, the study from r²SCAN's energies, in the same gap, has (+1/−1) at 5.10 eV.", "At a charge of +1, it has 6 O at 2.30 to 2.39 Å, where Zn had 6 O at 2.08 to 2.11 Å. At a charge of −1, it has 6 O at 2.32 to 2.44 Å and 1 P at 2.73 Å, where Zn had 6 O at 2.08 to 2.11 Å, and lies 0.4 Å off the site, and 2 O atoms have moved 0.9 Å away from the defect's site.", "HSE06 often makes so wide a gap too narrow, by a few tenths of an eV or, in the widest, by over 2 eV, so levels may lie further from one edge or both than is given, and one just inside the true gap may be missed."]}, "run_times": {"this_property": ["Our DFT code, r²SCAN single point (31 atoms, 36 k-points): 9 s on 16 vCPUs (AMD EPYC).", "Our DFT code, HSE06 single point with band energies (31 atoms, 3×3×3 k-mesh, bands at 1 k-point): 2.9 min on 16 vCPUs (AMD EPYC).", "Our DFT code, r²SCAN single point with band energies (31 atoms, 60 k-points, bands at 4 k-points): 11 s on 16 vCPUs (AMD EPYC).", "Our DFT code, r²SCAN DFPT Γ-point phonons, permittivity and Born charges with their ground state (31 atoms, 36 k-points, further k-points of its own for the field's response): 97 s on 16 vCPUs (AMD EPYC).", "pydefect, finite-size charge corrections, 25 runs: 2 to 4 s each on 4 vCPUs, summing to 65 s.", "Its runs, timed or not, include those on the perfect crystal, and the semilocal search for the defect's structures."]}}